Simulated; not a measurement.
{"step": "HCOOH* → HCO* + OH*", "covered_by": "(CH3)3CN*, 5 in the cell, or 3.0 a nm²", "face": "Mo(321)", "about": "Part of a network of reactions for the thermal atomic layer deposition of Mo on itself. The slab was cut from the crystal at rev-vdW-DF2's lattice (a = 3.149 Å), and is 8.2 Å thick, with its lowest 45% of atoms held. It has narrow (110) terraces, between close-packed steps. In rev-vdW-DF2's tests of this slab with Cl, CO and an adatom, a finer k-mesh than the energies' moved an energy of adsorption by up to 0.02 eV (0.9%), a wider cell (where the site was the same) by 0.010 eV (0.5%), and more held layers by 0.007 eV (0.4%), where the percentages are of those energies' mean size.", "method": "Plane-wave PAW DFT in our DFT code. rev-vdW-DF2 made the structures and vibrations, from starts that learned potentials proposed, and r²SCAN+rVV10, optB88-vdW and RPBE are single points on those structures. optB88-vdW is close kin to rev-vdW-DF2, so their agreement shows little. RPBE has no dispersion, so it binds large fragments too weakly, to the slab and to each other. A star marks what is adsorbed. Energies are electronic, with no zero-point energy unless they say so. PET-MAD ran with D3 dispersion. The slab is Mo99, with its lowest 45 atoms held, in a cell of 1.67 nm² by 27.5 Å, with a dipole correction. Its k-mesh is 2×2 shifted for structures and 2×2 shifted for energies, which are extrapolated from a Gaussian smearing of 0.2 eV. Each energy had a search for lower electronic states. rev-vdW-DF2's also tested for a magnet, and the other methods have spin only where it found one. In a bond or a structure the slab's atoms are marked (s) and the layer's (l), and z is from the slab's highest atom under the layer alone. Atoms count as bonded within 1.22 times the sum of their covalent radii plus 0.1 Å, and hollows of different stacking aren't told apart. Wavenumbers are with the slab held still, so by the reduced mass the stretch of a bond to one of its atoms is too low, by up to about half where that atom is much the lighter. The layer is held still too, so the stretch of a heavy atom's bond to one of its light atoms can be several times too low. The layer's copies are spectators, and whatever the equation names is added to them. Every structure has that same count, which stay whole on the slab but are arranged anew, and its energy is taken against the layer alone, as its own search arranged it, which needn't be the lowest way. What is added can squeeze the spectators into the rest of a small cell, which can cost more than on a wide face at this coverage. Only a metal atom that is added, bare or in a complex, may bond to spectators, and not if one of its ligands is their like. Any other bond to one counts as another species, and so as another step. Whether such a layer would form, or last at a process's temperature, isn't tested here. Each reactant and product is at its lowest found, in a cell of its own with the whole layer.", "the_layer_alone_in_rev-vdW-DF2": {"copies_by_their_bonds": {"N to 3 Mo": 4, "N to 2 Mo": 1}}, "search": "The learned potential PET-MAD began 18 scans and 40 guesses with the bonds half made, tried tops in 64 further arrangements of the spectators, and refined the lowest. DFT tried 2 of its lowest paths, and a lower one may exist. Moves between sites, of the spectators too, are taken to be faster than the step.", "known_errors": ["Against 15 barriers of small molecules on Ru, Rh, Ir and NiAl, derived from measurements (three are those of functionals that match molecular beams, one of them RPBE), the mean absolute error was 0.41 eV (46% of the mean size) in rev-vdW-DF2, 0.50 (55%) in r²SCAN+rVV10, 0.35 (39%) in optB88-vdW and 0.16 (18%) in RPBE. On average rev-vdW-DF2 put the 7 from the gas 0.56 eV (77%) too low, the 5 splittings on the surface 0.29 eV (31%) too low and the 3 recombinations 0.28 eV (22%) too high. In rev-vdW-DF2, 29 differences between them of over 0.2 eV (0.87 on average) were 58% off, and 86% had the right sign. So rev-vdW-DF2 missed our pass mark (0.2 eV and 25%, with differences under 50% off and 85% right in sign). RPBE met it. Trends between faces are barely tested. No measured case had a halogen, a precursor or a large ligand, or was on Mo or a silicide.", "That check is of clean faces. Among spectators only two values were checked, water's binding among O on Ru and CO's barrier to burning among O on Rh (with 0.44 of a layer, against the measured 0.5), and the mean absolute error was 0.18 eV (20% of the mean size) in rev-vdW-DF2, 0.33 (37%) in r²SCAN+rVV10, 0.18 (21%) in optB88-vdW and 0.27 (30%) in RPBE. These are too few for a pass.", "A lower arrangement may exist. A fragment that is no step's reactant has seldom had such a start.", "Of 161 random states and tops on covered faces, a search twice as long from another seed found one lower by over 0.1 eV for 29 (18%), by 1.12 eV at most, and only a higher one for 25. It found one for 1 of the 2 that had none.", "In 14 random cases with no spin in the narrower cells, VASP's r²SCAN+rVV10 gave the saddles' heights over their two ends within 0.008 eV of this program's on average (1.0% of their mean size), and 0.04 eV at worst."], "outcome": "The top is a saddle that was converged on DFT's forces, with a negative curvature along its mode. DFT relaxations from its two sides gave the structures before and after it. Those could stop at 0.05 eV/Å, so either may be a shelf and no true minimum.", "top_above_the_reactants_eV": {"covered": {"rev-vdW-DF2": 0.37, "r²SCAN+rVV10": 0.41, "optB88-vdW": 0.36, "RPBE": 0.37, "range": "0.05 eV, 13% of their mean size (0.05 eV without RPBE)"}, "clean": {"rev-vdW-DF2": 0.24, "r²SCAN+rVV10": 0.25, "optB88-vdW": 0.22, "RPBE": 0.52}}, "top_above_the_free_molecule_eV": {"covered": {"rev-vdW-DF2": -1.03, "r²SCAN+rVV10": -1.28, "optB88-vdW": -1.11, "RPBE": 0.39, "range": "1.67 eV, 175% of their mean size (0.25 eV without RPBE)", "signs": "differ, but only by RPBE's"}, "clean": {"rev-vdW-DF2": -1.52, "r²SCAN+rVV10": -1.8, "optB88-vdW": -1.54, "RPBE": -0.54}}, "top_above_the_products_eV": {"covered": {"rev-vdW-DF2": 2.21, "r²SCAN+rVV10": 2.4, "optB88-vdW": 2.16, "RPBE": 2.44, "range": "0.28 eV, 12% of their mean size (0.24 eV without RPBE)"}, "clean": {"rev-vdW-DF2": 2.06, "r²SCAN+rVV10": 2.23, "optB88-vdW": 2.06, "RPBE": 2.16}}, "reaction_energy_eV": {"covered": {"rev-vdW-DF2": -1.84, "r²SCAN+rVV10": -2.0, "optB88-vdW": -1.8, "RPBE": -2.07, "range": "0.27 eV, 14% of their mean size (0.20 eV without RPBE)", "signs": "agree"}, "clean": {"rev-vdW-DF2": -1.83, "r²SCAN+rVV10": -1.98, "optB88-vdW": -1.85, "RPBE": -1.63}}, "rise_of_the_top_from_the_clean_face_eV": {"rev-vdW-DF2": 0.49, "r²SCAN+rVV10": 0.52, "optB88-vdW": 0.44, "RPBE": 0.93, "range": "0.49 eV, 82% of their mean size (0.08 eV without RPBE)", "signs": "agree"}, "rates": {"about": "By transition-state theory, at kT/h over the highest in free energy of the top and the two sides, with no tunnelling, diffusion or count of equivalent paths. Where two fragments meet, a constant is per site, and is to be multiplied by both coverages. The adsorbate's atoms vibrate harmonically on a rigid slab, with imaginary modes and those under 50 cm⁻¹ raised to that, which understates the entropy of what is loosely bound. They leave out the layer's own vibrations and the entropy of its arrangements.", "°C": [200, 300, 400], "forward": {"rev-vdW-DF2_zero_point_change_to_the_top_eV": -0.05, "rev-vdW-DF2_prefactor_over_the_top_at_300_°C_per_s": "1.2e+13", "log10_rate_constant_per_s": {"rev-vdW-DF2": [9.6, 10.2, 10.7], "r²SCAN+rVV10": [9.2, 10.0, 10.5], "optB88-vdW": [9.7, 10.4, 10.8], "RPBE": [9.7, 10.3, 10.8], "range": [0.5, 0.4, 0.3], "range_without_RPBE": [0.5, 0.4, 0.3]}}, "backward": {"rev-vdW-DF2_zero_point_change_to_the_top_eV": 0.05, "rev-vdW-DF2_prefactor_over_the_top_at_300_°C_per_s": "6.2e+12", "log10_rate_constant_per_s": {"rev-vdW-DF2": [-11.3, -7.1, -4.1], "r²SCAN+rVV10": [-13.3, -8.8, -5.6], "optB88-vdW": [-10.8, -6.7, -3.8], "RPBE": [-13.7, -9.1, -5.8], "range": [2.9, 2.4, 2.0], "range_without_RPBE": [2.5, 2.1, 1.8]}}, "from_the_gas": {"about": "Of an ideal gas that is trapped at every collision, and then either leaves or takes this step, on 15 sites a nm². It assumes a free way to where the path begins, which may be a ready hole in the layer, so the real chance may be orders of magnitude lower.", "collisions_per_site_and_s_at_10_Pa": [12000.0, 11000.0, 10000.0], "log10_chance_per_collision_if_the_way_in_is_free": {"rev-vdW-DF2": [0.0, 0.0, 0.0], "r²SCAN+rVV10": [0.0, 0.0, 0.0], "optB88-vdW": [0.0, 0.0, 0.0], "RPBE": [-8.7, -7.9, -7.3], "range": [8.7, 7.9, 7.3], "range_without_RPBE": [0.0, 0.0, 0.0]}}}, "in_rev-vdW-DF2": {"apart": {"HCOOH*": "O to 3 Mo; C to 2 Mo; O to 1 Mo", "HCO*": "C to 4 Mo; H to 1 Mo; O to 2 Mo", "OH*": "O to 2 Mo"}, "along_the_path": {"before": {"eV_against_the_top_on_the_structures_mesh": -0.08, "parting_C2–O4_Å": 1.51, "bonded": "O to 2 Mo; C to 2 Mo; O to 1 Mo"}, "top": {"eV_against_the_top_on_the_structures_mesh": 0.0, "parting_C2–O4_Å": 1.77, "bonded": "O to 2 Mo; C to 2 Mo; O to 1 Mo"}, "after": {"eV_against_the_top_on_the_structures_mesh": -1.45, "parting_C2–O4_Å": 2.87, "bonded": "O to 2 Mo (×2); C to 3 Mo"}}, "at_the_top": {"bonds_to_the_slab_Å": {"O1–Mo(s)": [2.2, 2.21], "C2–Mo(s)": [2.22, 2.65], "O4–Mo(s)": [2.12]}, "own_bonds_Å": {"O1–C2": 1.37, "C2–H3": 1.11, "C2–O4": 1.77, "O4–H5": 0.98}, "bader_charge_e": -1.18, "bader_charges_e": {"O1": -1.12, "C2": 0.39, "H3": 0.04, "O4": -1.04, "H5": 0.55}, "work_function_eV": {"the_layer_alone": 3.45, "with_it": 3.5}, "wavenumbers_cm-1": "359i 128 196 219 337 374 429 454 506 854 1046 1079 1261 2890 3550", "to_the_nearest_spectators_Å": ["H3–H(l) 2.12", "O1–H(l) 2.32", "H5–H(l) 2.41"], "structure_Å": "O1 0.00 0.00 0.75; C2 0.27 -1.33 0.59; H3 -0.32 -1.92 1.31; O4 1.79 -1.58 1.47; H5 2.07 -0.67 1.69; Mo(s) -1.55 -0.04 -0.84; Mo(s) 0.90 1.24 -0.84; Mo(s) 0.52 -1.74 -1.58; Mo(s) 3.03 -2.36 -0.06; H(l) -0.69 -2.49 3.32; H(l) -1.30 -0.19 2.66; H(l) 3.50 1.26 1.81"}}, "notes": ["Some of the clean face's values are from a cell of another width."], "doubts": ["The barrier to getting through the layer from the gas has no estimate here, and may be what limits this step."], "run_times": ["a search for a fragment's layers with the learned potential PET-MAD (225 atoms): 6,111 s on 16 vCPUs (AMD EPYC).", "anneals by molecular dynamics, and relaxations with a learned potential, and not DFT (169 atoms): 160 s on one shared H100.", "relaxations with a learned potential, and not DFT (169 atoms): 2 s on one shared H100.", "rev-vdW-DF2 relaxation of a slab in our DFT code, 5 runs (169 atoms): 235 to 1,123 s each on 16 vCPUs (AMD EPYC, Intel Xeon).", "rev-vdW-DF2 single point on a slab in our DFT code, with a search for lower electronic states, 3 runs (169 to 174 atoms): 89 to 1,796 s each on 16 vCPUs (AMD EPYC, Intel Xeon).", "a search for a fragment's poses with the learned potential PET-MAD (104 atoms): 499 s on 16 vCPUs (Intel Xeon).", "a search for a step's saddles with the learned potential PET-MAD, 2 runs (104 to 174 atoms): 621 to 3,665 s each on 16 vCPUs (AMD EPYC).", "a search for a fragment's poses among spectators with the learned potential PET-MAD (174 atoms): 1,106 s on 16 vCPUs (AMD EPYC).", "rev-vdW-DF2 search for a saddle and its ends in our DFT code, with the learned potential PET-MAD choosing the steps (174 atoms): 4,616 s on 16 vCPUs (Intel Xeon).", "r²SCAN+rVV10 single point on a slab in our DFT code, with a search for lower electronic states, 2 runs (169 to 174 atoms): 481 to 1,069 s each on 16 vCPUs (Intel Xeon).", "optB88-vdW single point on a slab in our DFT code, with a search for lower electronic states, 2 runs (169 to 174 atoms): 87 to 103 s each on 16 vCPUs (AMD EPYC).", "RPBE single point on a slab in our DFT code, with a search for lower electronic states, 2 runs (169 to 174 atoms): 87 to 215 s each on 16 vCPUs (Intel Xeon).", "rev-vdW-DF2 force constants of an adsorbate by finite differences in our DFT code (174 atoms): 1,389 s on 16 vCPUs (AMD EPYC)."]}